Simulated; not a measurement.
{"material": "Pd(001) on AlN(10−10) (wurtzite structure)", "family": "metal films on covalent crystals", "design": {"metal": "Pd(001)", "substrate": "AlN(10-10)"}, "interface": "Pd(001) on AlN(10−10) (wurtzite structure)", "metal_structure": "fcc", "model": "A clean film on a clean face, at 0 K. It is strained to a common cell with at least six of its atoms to a layer, and never to a smaller one or a multiple of that, even where the two lattices match, so it usually meets the face at many different sites. The work of adhesion is the work to part them, or twice the metal's surface energy if that is less. The contact angle follows from it by the Young–Dupré equation.", "method": "r²SCAN+rVV10 with PAW at 450 eV, in the DFT code. The learned potential PET-MAD searched for the face's reconstruction and the film's placing, and DFT relaxed the lowest that it found, with the ceramic's lower half held and the film's outer layers rigid. There is no dipole correction. Each material's crystal and surface energy, and an insulator's band edges, were calculated once beforehand, and aren't among this design's timed runs.", "check_against_measurements": {"summary": "This method failed its check. The work of adhesion was compared with published wetting, mostly read at second hand. Nearly all is of liquid drops, whose works were divided by 0.78, the median ratio of the liquids' measured tensions to the calculated surface energies. On 27 pairs, changes were 0.65 J/m² off, where 0.45 was allowed and predicting none gives 0.61, and the values were 0.7 J/m² too high on average, perhaps because the measured faces were oxidised. Changes of metal on one crystal were 0.44 off, against 0.70, and changes of crystal 0.92, against 0.36. The angle was not scored, and the height and the barrier are unchecked. Only six of the listed crystals were compared, and no film of Sb, Bi or a compound.", "properties": {}}, "known_limit": "The work to part is the strained film's, while the metal's surface energy is the unstrained one. The contact angle, the cap on the work of adhesion and any interface energy therefore mix the two, and may be biased where the strain changes the film's area by over 5%, as it does in this cell. The size of that bias wasn't calculated.", "work_of_adhesion_J_per_m2": 2.78, "work_to_part_J_per_m2": 2.78, "work_to_part_before_sides_relax_J_per_m2": 3.33, "work_to_part_by_PET_MAD_J_per_m2": 2.3, "given_back_as_sides_relax_J_per_m2": {"film": 0.06, "ceramic": 0.48}, "contact_angle_degrees": 71, "metal_surface_energy_J_per_m2": 2.1, "ceramic_surface_energy_mean_of_both_faces_J_per_m2": 2.61, "first_layer_above_highest_ceramic_atom_angstrom": 2.03, "first_layer_to_nearest_ceramic_atom": {"Pd–Al": {"least_angstrom": 2.51, "mean_angstrom": 2.65, "film_atoms": 11, "film_atoms_near_the_least": 9, "near_means_within_angstrom": 0.35}, "Pd–N": {"least_angstrom": 2.07, "mean_angstrom": 2.57, "film_atoms": 11, "film_atoms_near_the_least": 5, "near_means_within_angstrom": 0.35}}, "in_the_top_angstrom_of_a_cell_of_the_bare_face": "2 N and 2 Al", "area_angstrom2": 77.1, "film_principal_strains": [-0.0277, -0.0474], "angle_as_laid_between_film_shortest_in_plane_bond_and_face_shortest_repeat_degrees": 31.0, "k_mesh": [5, 2, 1], "electron_barrier_with_HSE06_edges_eV": 3.58, "ceramic_HSE06_gap_on_its_mesh_eV": 5.63, "barrier_range_over_the_middle_atoms_eV": 0.45, "barrier_definition": "The bulk's HSE06 conduction edge, lined up on the electrostatic potential at the slab's middle atoms, less the slab's r²SCAN+rVV10 Fermi level. The range is the span of those atoms' line-ups. That span is between single sites of a thin, relaxed slab, and isn't the mean's error. In 173 test designs the innermost atoms alone moved the mean by at most about 0.25 eV.", "bulk_HSE06_and_r2SCAN_edges_seconds_on_16_CPUs": 20, "structure_relaxed_by_PET_MAD": {"cell_angstrom": [[3.103, 4.973, 0.0], [-12.412, 4.973, 0.0], [0.0, 0.0, 28.076]], "elements": ["Al", "Al", "Al", "Al", "Al", "N", "N", "N", "N", "N", "Al", "Al", "Al", "Al", "Al", "N", "N", "N", "N", "N", "Al", "Al", "Al", "Al", "Al", "N", "N", "N", "N", "N", "Al", "Al", "Al", "Al", "Al", "N", "N", "N", "N", "N", "Al", "Al", "Al", "Al", "Al", "N", "N", "N", "N", "N", "Al", "Al", "Al", "Al", "Al", "N", "N", "N", "N", "N", "Al", "Al", "Al", "Al", "Al", "N", "N", "N", "N", "N", "Al", "Al", "Al", "Al", "Al", "N", "N", "N", "N", "N", "Pd", "Pd", "Pd", "Pd", "Pd", "Pd", "Pd", "Pd", "Pd", "Pd", "Pd", "Pd", "Pd", "Pd", "Pd", "Pd", "Pd", "Pd", "Pd", "Pd", "Pd", "Pd", "Pd", "Pd", "Pd", "Pd", "Pd", "Pd", "Pd", "Pd", "Pd", "Pd", "Pd", "Pd", "Pd", "Pd", "Pd", "Pd", "Pd", "Pd", "Pd", "Pd", "Pd", "Pd"], "positions_angstrom": [[0.0, 0.126, 5.695], [-9.308, 5.099, 5.695], [-6.206, 5.099, 5.695], [0.0, 5.099, 5.695], [-3.103, 5.099, 5.695], [-9.309, 6.848, 5.5], [-6.206, 6.848, 5.5], [-3.103, 6.848, 5.5], [0.0, 1.876, 5.5], [-3.103, 1.876, 5.5], [-7.757, 7.432, 6.265], [-4.654, 7.432, 6.265], [-4.654, 2.459, 6.265], [-10.86, 7.432, 6.265], [-1.551, 2.459, 6.265], [-10.86, 4.358, 6.333], [-7.757, 4.358, 6.333], [-4.654, 4.358, 6.333], [1.552, 4.358, 6.333], [-1.551, 4.358, 6.333], [-10.86, 4.988, 8.169], [-7.757, 4.988, 8.169], [-4.654, 4.988, 8.169], [1.552, 4.988, 8.169], [-1.551, 4.988, 8.169], [-7.757, 6.874, 8.143], [-4.654, 6.874, 8.143], [-4.654, 1.901, 8.143], [-10.86, 6.874, 8.143], [-1.552, 1.901, 8.143], [-9.309, 7.455, 9.022], [-6.206, 7.456, 9.022], [-3.103, 7.456, 9.022], [0.0, 2.483, 9.022], [-3.103, 2.483, 9.022], [-9.309, 9.353, 9.022], [-9.309, 4.38, 9.022], [-6.206, 4.38, 9.022], [0.0, 4.38, 9.022], [-3.103, 4.38, 9.022], [-9.312, 9.949, 10.83], [-9.309, 4.975, 10.83], [-6.204, 4.976, 10.828], [0.002, 4.974, 10.839], [-3.1, 4.975, 10.831], [-9.315, 6.87, 10.822], [-6.206, 6.87, 10.818], [-3.102, 6.87, 10.821], [-0.003, 1.901, 10.822], [-3.104, 1.898, 10.825], [-7.76, 7.459, 11.698], [-4.655, 7.462, 11.704], [-4.658, 2.493, 11.706], [1.546, 2.494, 11.71], [-1.552, 2.486, 11.713], [-10.862, 4.378, 11.706], [-7.754, 4.383, 11.718], [-4.65, 4.384, 11.718], [1.557, 4.389, 11.739], [-1.553, 4.381, 11.731], [-10.879, 4.954, 13.516], [-7.743, 4.966, 13.533], [-4.662, 4.968, 13.531], [1.564, 4.965, 13.572], [-1.55, 4.979, 13.544], [-7.757, 6.842, 13.495], [-4.678, 6.849, 13.496], [-4.661, 1.881, 13.504], [-10.892, 6.831, 13.496], [-1.566, 1.882, 13.521], [-9.328, 7.384, 14.376], [-6.218, 7.483, 14.371], [-6.229, 2.442, 14.414], [-0.011, 2.485, 14.413], [-3.123, 2.499, 14.376], [-9.293, 9.262, 14.355], [-9.313, 4.382, 14.326], [-6.201, 4.304, 14.319], [-0.002, 4.347, 14.343], [-3.104, 4.391, 14.394], [-6.376, 10.058, 16.304], [-7.81, 12.354, 16.54], [-2.828, 9.326, 16.382], [-4.232, 11.555, 16.491], [-8.73, 8.861, 16.39], [2.308, 6.086, 16.475], [0.928, 8.278, 16.56], [-0.462, 10.487, 16.252], [-4.964, 7.776, 16.568], [3.154, 9.707, 16.386], [-1.406, 6.989, 16.51], [-6.884, 8.313, 18.534], [-8.263, 10.556, 18.552], [-3.198, 7.374, 18.553], [-4.612, 9.652, 18.558], [-6.016, 11.904, 18.542], [1.883, 4.233, 18.566], [0.459, 6.476, 18.554], [-0.961, 8.765, 18.546], [-2.355, 10.997, 18.544], [2.726, 7.849, 18.565], [1.31, 10.112, 18.561], [-6.448, 10.103, 20.63], [-7.858, 12.363, 20.63], [-2.781, 9.199, 20.63], [-4.191, 11.459, 20.63], [-8.705, 8.747, 20.63], [2.297, 6.034, 20.63], [0.886, 8.295, 20.63], [-0.524, 10.555, 20.63], [-5.038, 7.843, 20.63], [3.143, 9.651, 20.63], [-1.37, 6.939, 20.63], [-6.871, 8.295, 22.576], [-8.282, 10.555, 22.576], [-3.204, 7.391, 22.576], [-4.614, 9.651, 22.576], [-6.025, 11.911, 22.576], [1.874, 4.226, 22.576], [0.463, 6.487, 22.576], [-0.947, 8.747, 22.576], [-2.358, 11.007, 22.576], [2.72, 7.843, 22.576], [1.309, 10.103, 22.576]]}, "structure_relaxed_by_DFT": {"cell_angstrom": [[3.103, 4.973, 0.0], [-12.412, 4.973, 0.0], [0.0, 0.0, 28.076]], "elements": ["Al", "Al", "Al", "Al", "Al", "N", "N", "N", "N", "N", "Al", "Al", "Al", "Al", "Al", "N", "N", "N", "N", "N", "Al", "Al", "Al", "Al", "Al", "N", "N", "N", "N", "N", "Al", "Al", "Al", "Al", "Al", "N", "N", "N", "N", "N", "Al", "Al", "Al", "Al", "Al", "N", "N", "N", "N", "N", "Al", "Al", "Al", "Al", "Al", "N", "N", "N", "N", "N", "Al", "Al", "Al", "Al", "Al", "N", "N", "N", "N", "N", "Al", "Al", "Al", "Al", "Al", "N", "N", "N", "N", "N", "Pd", "Pd", "Pd", "Pd", "Pd", "Pd", "Pd", "Pd", "Pd", "Pd", "Pd", "Pd", "Pd", "Pd", "Pd", "Pd", "Pd", "Pd", "Pd", "Pd", "Pd", "Pd", "Pd", "Pd", "Pd", "Pd", "Pd", "Pd", "Pd", "Pd", "Pd", "Pd", "Pd", "Pd", "Pd", "Pd", "Pd", "Pd", "Pd", "Pd", "Pd", "Pd", "Pd", "Pd"], "positions_angstrom": [[0.0, 0.126, 5.695], [-9.308, 5.099, 5.695], [-6.206, 5.099, 5.695], [0.0, 5.099, 5.695], [-3.103, 5.099, 5.695], [-9.309, 6.848, 5.5], [-6.206, 6.848, 5.5], [-3.103, 6.848, 5.5], [0.0, 1.876, 5.5], [-3.103, 1.876, 5.5], [-7.757, 7.432, 6.265], [-4.654, 7.432, 6.265], [-4.654, 2.459, 6.265], [-10.86, 7.432, 6.265], [-1.551, 2.459, 6.265], [-10.86, 4.358, 6.333], [-7.757, 4.358, 6.333], [-4.654, 4.358, 6.333], [1.552, 4.358, 6.333], [-1.551, 4.358, 6.333], [-10.86, 4.988, 8.169], [-7.757, 4.988, 8.169], [-4.654, 4.988, 8.169], [1.552, 4.988, 8.169], [-1.551, 4.988, 8.169], [-7.757, 6.874, 8.143], [-4.654, 6.874, 8.143], [-4.654, 1.901, 8.143], [-10.86, 6.874, 8.143], [-1.552, 1.901, 8.143], [-9.309, 7.455, 9.022], [-6.206, 7.456, 9.022], [-3.103, 7.456, 9.022], [0.0, 2.483, 9.022], [-3.103, 2.483, 9.022], [-9.309, 9.353, 9.022], [-9.309, 4.38, 9.022], [-6.206, 4.38, 9.022], [0.0, 4.38, 9.022], [-3.103, 4.38, 9.022], [-9.312, 9.946, 10.825], [-9.31, 4.972, 10.828], [-6.206, 4.974, 10.826], [-0.001, 4.971, 10.834], [-3.103, 4.973, 10.826], [-9.317, 6.867, 10.822], [-6.21, 6.868, 10.819], [-3.107, 6.868, 10.821], [-0.007, 1.898, 10.822], [-3.107, 1.895, 10.823], [-7.764, 7.455, 11.699], [-4.659, 7.461, 11.701], [-4.661, 2.489, 11.698], [1.544, 2.49, 11.704], [-1.557, 2.483, 11.709], [-10.865, 4.373, 11.705], [-7.756, 4.381, 11.716], [-4.652, 4.381, 11.713], [1.555, 4.384, 11.728], [-1.556, 4.378, 11.723], [-10.883, 4.95, 13.514], [-7.746, 4.959, 13.535], [-4.66, 4.96, 13.525], [1.562, 4.954, 13.555], [-1.558, 4.973, 13.536], [-7.766, 6.839, 13.489], [-4.682, 6.844, 13.484], [-4.665, 1.876, 13.482], [-10.894, 6.828, 13.478], [-1.574, 1.873, 13.507], [-9.338, 7.379, 14.373], [-6.224, 7.47, 14.374], [-6.228, 2.431, 14.4], [-0.017, 2.472, 14.399], [-3.13, 2.492, 14.369], [-9.298, 9.263, 14.355], [-9.317, 4.368, 14.322], [-6.198, 4.294, 14.315], [-0.006, 4.331, 14.317], [-3.104, 4.384, 14.394], [-6.397, 10.154, 16.262], [-7.84, 12.397, 16.544], [-2.763, 9.235, 16.374], [-4.154, 11.478, 16.507], [-8.681, 8.798, 16.385], [2.324, 6.07, 16.442], [0.936, 8.307, 16.523], [-0.474, 10.57, 16.234], [-4.997, 7.862, 16.57], [3.176, 9.692, 16.349], [-1.344, 6.946, 16.513], [-6.884, 8.332, 18.498], [-8.259, 10.557, 18.514], [-3.18, 7.376, 18.502], [-4.602, 9.66, 18.547], [-6.012, 11.905, 18.494], [1.89, 4.25, 18.534], [0.47, 6.481, 18.516], [-0.952, 8.779, 18.502], [-2.336, 11.0, 18.508], [2.733, 7.858, 18.529], [1.32, 10.106, 18.537], [-6.442, 10.109, 20.578], [-7.852, 12.369, 20.578], [-2.775, 9.205, 20.578], [-4.185, 11.465, 20.578], [-8.699, 8.753, 20.578], [2.303, 6.04, 20.578], [0.892, 8.301, 20.578], [-0.518, 10.561, 20.578], [-5.032, 7.849, 20.578], [3.149, 9.657, 20.578], [-1.364, 6.944, 20.578], [-6.865, 8.301, 22.524], [-8.276, 10.561, 22.524], [-3.198, 7.396, 22.524], [-4.608, 9.657, 22.524], [-6.019, 11.917, 22.524], [1.88, 4.232, 22.524], [0.469, 6.492, 22.524], [-0.941, 8.753, 22.524], [-2.352, 11.013, 22.524], [2.726, 7.849, 22.524], [1.315, 10.109, 22.524]]}, "run_times": ["search of a film's placings with PET-MAD (124 atoms): 80 s on 16 vCPUs (Intel Xeon).", "r²SCAN+rVV10 relaxation of a slab, 5 runs (44 to 124 atoms): 66 to 220 s each on 16 vCPUs (AMD EPYC, Intel Xeon).", "r²SCAN+rVV10 levels of a slab (124 atoms): 75 s on 16 vCPUs (Intel Xeon)."]}